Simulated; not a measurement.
{"formula": "Zr2Co", "space_group": "Immm", "property": "Bader charges", "method": {"name": "r²SCAN, with Bader's analysis of the density", "program": "our DFT code", "known_error": "In our tests on over 100 crystals, our DFT code's and VASP's mean charges of an element differed by 0.01 e in the median, and by about 0.3 e at most, in perchlorates, where our DFT code's match a calculation with all the electrons."}, "notes": ["Sites are numbered by element in the order of the structure's list, and are given only where an element's atoms differ by 0.05 e or more.", "A Bader charge is not an oxidation state: in a salt it's usually smaller, and in an alloy it also counts how the atoms share the space.", "Our own script averages the atoms' charges, and gives any maximum of the density on a bond between two like atoms of a non-metal or metalloid to those atoms.", "Electrons between the atoms, as in an electride, count as an atom's unless the density has a maximum there.", "The remaining notes are on the crystal's structure and ground state.", "r²SCAN puts the magnetic metals Cr, Fe and Co too low in energy beside many of their compounds, so one that has been made can seem unstable, most of all where that element is among its competing phases."], "caution": "The crystal's structure or ground state is in some doubt; see the notes after the results.", "values": {"mean_charges_e": {"Zr": 0.9, "Co": -1.81}, "charges_of_unlike_sites_e": {"Zr1": 0.79, "Zr2": 1.02}, "mean_basin_volumes_Å3": {"Zr": 18.1, "Co": 20.5}}, "structure": {"cell": {"a": 3.305, "b": 6.109, "c": 11.241}, "sites": [["Zr", "4g", 0, 0.2544, 0], ["Zr", "4i", 0, 0, 0.2841], ["Co", "4j", 0.5, 0, 0.1212]], "relaxed_in": "r²SCAN", "starting_structure": "a calculated one from the Alexandria database"}, "ground_state": {"method": "r²SCAN", "program": "our DFT code", "energy_above_hull_meV_per_atom": 75, "magnetic_order": "none"}, "notes_on_the_results": {"notes": ["The remaining notes are on the crystal's structure and ground state.", "Another structure of this formula, a measured one (COD 1524514) in space group I4/mcm, lies 23 meV per atom below the crystal."]}, "run_times": {"this_property": ["Our DFT code, r²SCAN single point with Bader charges (6 atoms, 960 k-points): 51 s on 4 vCPUs (Intel Xeon)."]}}